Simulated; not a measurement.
{"formula": "Ba2Pd5P4", "space_group": "Fmmm", "property": "electric field gradients and quadrupole couplings", "method": {"name": "r²SCAN", "program": "dft", "known_error": "In our tests on 74 crystals, 83 quadrupole couplings of various elements lay typically 10% from the measured ones, and within 25% four times in five, though small ones can be far off."}, "notes": ["The gradients are for atoms at rest. Vzz is the tensor's principal value of largest size. A coupling is the size of eQVzz/h, for the isotope's tabulated quadrupole moment Q (Stone, IAEA, INDC(NDS)-0833, 2021). A site's number counts its element's sites in the structure's order."], "caution": "Some of these results are doubtful; see the notes after them.", "values": {"sites": {"Ba": {"Vzz_1e21_V_per_m2": 9.96, "asymmetry": 0.55, "Vzz_axis": "along c (towards a neighbouring Ba)", "isotope": "137Ba", "quadrupole_coupling_size_MHz": 56.8, "highest_NQR_line_MHz": 29.8}, "Pd1": {"Vzz_1e21_V_per_m2": null}, "Pd2": {"Vzz_1e21_V_per_m2": null}, "Pd3": {"Vzz_1e21_V_per_m2": null}, "P": {"Vzz_1e21_V_per_m2": 1.57, "asymmetry": 0.45}}}, "structure": {"cell": {"a": 6.027, "b": 11.451, "c": 12.744}, "sites": [["Ba", "8i", 0, 0, 0.3512], ["Pd", "4a", 0, 0, 0], ["Pd", "8e", 0.25, 0.25, 0], ["Pd", "8f", 0.25, 0.25, 0.25], ["P", "16m", 0, 0.1576, 0.1255]], "relaxed_in": "r²SCAN", "starting_structure": "a calculated one from the Alexandria database"}, "ground_state": {"method": "r²SCAN", "program": "dft", "energy_above_hull_meV_per_atom": 63, "magnetic_order": "none"}, "notes_on_the_results": {"notes": ["In 10²¹ V/m², Vzz comes out as −4.36 (asymmetry 0.98) at Pd1, −5.03 (asymmetry 0.65) at Pd2 and +3.33 (asymmetry 0.09) at Pd3. That isn't given as a value, since it's what is left of large parts that cancel, on which our codes have disagreed.", "At P, a coarser mesh of k-points may change the gradient by up to a quarter, or by 0.04 × 10²¹ V/m² where it is small.", "Where the asymmetry is near 1, Vzz's sign and axis say little."]}, "run_times": {"this_property": ["r²SCAN single point with electric field gradients, 2 runs (11 atoms): 10 s (8×8×8 k-mesh) and 14 s (864 k-points) on 16 vCPUs (AMD EPYC)."]}}